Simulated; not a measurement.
{"formula": "Rb2MgGeTe4", "space_group": "I-42m", "property": "orbital make-up of the electronic states", "method": {"name": "r²SCAN+rVV10, with Löwdin's projections of the states", "program": "our DFT code", "known_error": "In our tests on 61 crystals, our DFT code and VASP agreed within 0.05 eV on a centre and 1 point on a share nine times in ten, but another choice of orbitals often changes a share by 10 to 60% of itself, and typically moves a centre by 0.1 eV, or by 0.3 for an early metal's d and 0.7 for a metal's p."}, "notes": ["Our DFT code projects the states on free atoms' orbitals, made orthogonal by Löwdin's method, and our own script averages over energy, so counts and shares are approximate.", "A shell's centre is the mean energy of the middle 80% of its filled states, over all its element's atoms, and its marks are the means around their 10% and 90% points. Its count includes its share of the bonds, so a formally empty shell has one too.", "Energies are from the valence-band top, and states are counted down to −17 eV. A shell may have gaps between its marks, so its centre is a mean and needn't be a level. Weight in a distant band can pull a mark far out, and the centre too.", "The shares of the highest filled and the lowest empty state are means over any states that are degenerate with them. Those within 0.3 eV can differ, since a flatter band nearby can outweigh that state.", "The rest of the states lies in shells that aren't named, such as most elements' outer s, or in no orbital, as between the atoms. Most metals' empty p shells aren't projected on, so their neighbours' counts and shares take in part of that weight.", "These states are calculated without spin–orbit coupling, which would split Rb 4p and Te 5p.", "The remaining notes are on the crystal's structure and ground state.", "Without spin–orbit coupling, a narrow gap in r²SCAN+rVV10 of a compound of Sb, Te, Hg or Tl can be too wide as well as too narrow.", "With spin–orbit coupling a gap in r²SCAN+rVV10 is usually too narrow, so it needn't be nearer the real one than the gap without."], "values": {"filled_shells": {"Rb 4p": {"electrons_per_atom": 6.0, "centre_eV": -10.87, "lower_mark_eV": -11.3, "upper_mark_eV": -10.4}, "Ge 4s": {"electrons_per_atom": 1.4, "centre_eV": -8.66, "lower_mark_eV": -11.7, "upper_mark_eV": -6.7}, "Ge 4p": {"electrons_per_atom": 2.5, "centre_eV": null, "lower_mark_eV": null, "upper_mark_eV": -1.9}, "Te 5s": {"electrons_per_atom": 1.8, "centre_eV": -10.03, "lower_mark_eV": -11.5, "upper_mark_eV": -6.7}, "Te 5p": {"electrons_per_atom": 4.8, "centre_eV": -1.39, "lower_mark_eV": -3.5, "upper_mark_eV": -0.4}}, "shares_within_0.3_eV_of_the_valence_band_top_percent": {"Te 5p": 96, "Ge 4p": 1, "the rest": 2}, "shares_within_0.3_eV_of_the_conduction_band_bottom_percent": {"Te 5p": 59, "Ge 4s": 28, "Ge 4p": 1, "the rest": 13}, "shares_of_the_highest_filled_state_percent": {"Te 5p": 97, "Ge 4p": 1, "the rest": 2}, "shares_of_the_lowest_empty_state_percent": {"Te 5p": 57, "Ge 4s": 29, "the rest": 15}}, "structure": {"cell": {"a": 8.783, "c": 7.182}, "sites": [["Rb", "4c", 0, 0.5, 0], ["Mg", "2a", 0, 0, 0], ["Ge", "2b", 0, 0, 0.5], ["Te", "8i", 0.1643, 0.1643, 0.2723]], "relaxed_in": "r²SCAN+rVV10", "starting_structure": "a calculated one, made by putting other elements into a structure from the Materials Project or the Crystallography Open Database and relaxing it with the learned potential PET-OMat"}, "ground_state": {"method": "r²SCAN+rVV10", "program": "our DFT code", "energy_above_hull_meV_per_atom": 0, "magnetic_order": "none"}, "notes_on_the_results": {"notes": ["Part of Ge 4p lies far down, among the s bands, which pull its lower mark down to −10.2 eV, and can pull its centre too, which comes out at −4.12 eV, so neither is given as a value.", "The highest energy at which Rb 4p holds most of the states is −10.49 eV, and the next band begins 0.20 eV above that."]}, "run_times": {"this_property": ["Our DFT code, r²SCAN+rVV10 single point with density of states (8 atoms, 5×5×5 k-mesh, 10×10×10 k-mesh for the density of states): 27 s on 16 vCPUs (AMD EPYC)."]}}